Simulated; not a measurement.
{"formula": "PbSn3Se4", "space_group": "Cmmm", "property": "optical response and colour of a metal", "method": {"name": "r²SCAN+rVV10", "program": "dft", "known_error": "In our tests on 21 metals, its reflectance near 633 nm missed the measured one by 4 percentage points in the median, but by 19 to 28 in copper, TiN and AuAl₂, and in an earlier test by 38 in VN."}, "notes": ["The spectrum is that of independent particles, without local fields or spin–orbit coupling. The free electrons' damping isn't calculated, but taken as 0.1 eV. The transitions between bands are smeared by 0.1 eV, and their lifetimes, which would smooth peaks and dips, are left out.", "A reflectance is a flat surface's at normal incidence, and the colour is that of its mirror reflection in daylight. They and ε are means over polarisations. The film is free-standing and has that mean ε, and the sunlight is AM1.5G. The sphere is far smaller than the wavelength, and a value for a range is a mean over photon energy.", "The remaining notes are on the crystal's structure and ground state.", "The ground state's two gaps alone don't show whether spin–orbit coupling has inverted the bands."], "caution": "Some of these results are doubtful; see the notes after them.", "values": {"unscreened_plasma_energy_of_free_electrons_eV": null, "polarisation_of_plasmon_and_onset": "none, as they are those of the mean ε", "lowest_plasmon_eV": null, "interband_onset_eV": null, "reflectance_percent": {"450 nm": 63, "550 nm": 62, "633 nm": 59, "650 nm": 58}, "permittivity_at_633_nm": {"ε1": 24, "ε2": 38}, "interband_ε2": {"0.5 eV": 12, "0.75 eV": 12, "1 eV": 14, "1.25 eV": 19, "1.5 eV": 22, "2 eV": 39, "3 eV": 22, "5 eV": 4.1}, "colour_CIELAB": {"L*": 83, "a*": -2, "b*": -2, "C*": 2}, "sunlight_absorbed_by_an_opaque_piece_percent": 43, "daylight_through_a_10_nm_film_percent": 10, "width_of_hyperbolic_range_eV": 0.0, "absorption_of_a_small_sphere_in_water_um2_per_um3": {"400 to 700 nm": 7.8, "700 to 1350 nm": 1.9}, "mean_interband_ε2_from_800_to_2500_nm": 16}, "structure": {"cell": {"a": 8.525, "b": 12.052, "c": 4.259}, "sites": [["Pb", "2a", 0, 0, 0], ["Sn", "2b", 0.5, 0, 0], ["Sn", "4f", 0.25, 0.25, 0.5], ["Se", "4h", 0.2554, 0, 0.5], ["Se", "4i", 0, 0.2527, 0]], "relaxed_in": "r²SCAN+rVV10", "starting_structure": "a calculated one from the Alexandria database"}, "ground_state": {"method": "r²SCAN+rVV10", "program": "dft", "energy_above_hull_meV_per_atom": 35, "magnetic_order": "none"}, "notes_on_the_results": {"notes": ["In this method it is a semimetal, whose few free carriers depend on how the Fermi level is smeared. Their plasma energy comes out about 0.4 eV, which is too rough to count as a value, and the plasmon gets none either.", "Up to 8 eV, the mean ε₂ of the transitions between bands has local peaks of 40 at 2.2 eV and 4.9 at 7.4 eV. It is already over 1 at 0.3 eV, the lowest energy that is looked at, so no onset is given.", "The absorption of a small sphere of it in water has no strong, clear peak between 0.5 and 5 eV, but rises to 115 μm² per μm³ by 5 eV. The sphere's plasmon needs ε₁ near −3.5 and a small ε₂.", "From 7.16 eV to 7.28 eV, ε₁ is negative for one polarisation and positive for another, and that is the widest of several such stretches. But to count as hyperbolic it has to be larger in size than ε₂ in both, and no such range is 0.05 eV wide. Within that stretch it comes nearest at 7.26 eV, where ε is −0.04 + 4.2i along a, 0.03 + 4.3i along b and 0.00 + 4.3i along c.", "The remaining notes are on the crystal's structure and ground state.", "The ground state's bands, in r²SCAN+rVV10, touch or overlap only slightly, and that functional can close a real gap."]}, "run_times": {"this_property": ["r²SCAN+rVV10 single point with independent-particle optics (8 atoms, 250 k-points, 121 bands, k·p interpolation between the k-points): 81 s on 4 vCPUs (Intel Xeon)."]}}